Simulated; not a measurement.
{"formula": "LaAgSnSe3", "space_group": "P2_1/m", "property": "phonon spectrum", "method": {"name": "harmonic phonons by finite displacements in r²SCAN+rVV10", "program": "The DFT code for the forces and phonopy 4.13 for the interpolation, with our own scripts for the force constants and sums", "known_error": "In our tests of r²SCAN on insulators without moments, the highest optical frequency at Γ, without any longitudinal shift, was typically 1.3% from the measured one (91 crystals) and the entropy at 298 K 1.2% (62), with nine in ten within about 6 and 4%, but one soft polar mode was 30% too low."}, "notes": ["The force constants are from frozen waves at 8 distinct wavevectors, on a superlattice that is at least 8 Å across.", "The LO–TO splitting is from Born charges and ε∞ found by perturbation theory with r²SCAN.", "The optical frequencies at Γ are without the shift of the longitudinal modes.", "On a superlattice under 10 Å across the displacements may be off by 5% or more, since it has few of the long waves on which they rest.", "The sums over the modes are given whether or not the crystal survives to each temperature, and leave out anharmonicity and thermal expansion.", "An instability between the calculated wavevectors could be missed, as could a weak one to a uniform strain.", "The Debye temperature is that of a Debye spectrum with the same mean frequency, and can lie far from the usual one, which rests on the sound waves.", "The dispersion's lines are in the reciprocal axes of the conventional cell, and run from Γ up to the wave that doubles the primitive cell. A point with * is interpolated, which is least sure for the lowest branches, and can make a real mode imaginary. At ζ = 0 the longitudinal modes have their shift for that direction. On a superlattice under 10 Å across, a low mode with * can be off by half or more, as one was in our test of HfVGe.", "Wavevectors q are in the reciprocal axes of the conventional cell.", "The values leave out spin–orbit coupling.", "The remaining notes are on the crystal's structure and ground state.", "r²SCAN+rVV10 puts Cu's and Ag's filled d levels too high, so such a compound's gap is typically 0.6 to 1.1 eV too narrow, and can close."], "structure": {"cell": {"a": 8.651, "b": 4.12, "c": 9.221, "beta": 102.32}, "sites": [["Ag", "2e", 0.0921, 0.25, 0.0822], ["La", "2e", 0.1768, 0.25, 0.7271], ["Sn", "2e", 0.663, 0.25, 0.6589], ["Se", "2e", 0.0909, 0.25, 0.3749], ["Se", "2e", 0.5882, 0.25, 0.3481], ["Se", "2e", 0.7578, 0.25, 0.0211]], "relaxed_in": "r²SCAN+rVV10", "starting_structure": "a calculated one from the Alexandria database"}, "values": {"has_imaginary_modes": false, "highest_frequency_cm-1": 190, "optical_frequencies_at_gamma_cm-1": [36, 41, 46, 51, 58, 59, 61, 63, 71, 73, 85, 95, 95, 101, 106, 106, 115, 118, 122, 124, 124, 128, 130, 134, 136, 142, 145, 151, 151, 158, 160, 168, 168], "highest_longitudinal_frequency_at_gamma_cm-1": 190, "frequencies_at_zone_boundary_cm-1": {"q = (1/2, 0, 1/2)": [19, 34, 45, 49, 54, 57, 58, 60, 61, 66, 68, 71, 85, 90, 94, 96, 98, 99, 102, 104, 111, 112, 112, 123, 131, 132, 138, 141, 142, 144, 152, 160, 170, 177, 182, 185], "q = (0, 0, 1/2)": [23, 24, 28, 32, 44, 55, 56, 57, 65, 65, 67, 68, 71, 77, 89, 92, 107, 110, 110, 110, 120, 122, 125, 126, 128, 131, 133, 139, 143, 149, 151, 158, 161, 168, 173, 188], "q = (1/2, 0, 0)": [23, 31, 32, 40, 44, 55, 55, 56, 61, 66, 68, 79, 82, 94, 94, 96, 99, 104, 104, 110, 111, 116, 125, 125, 128, 130, 135, 141, 144, 144, 154, 158, 167, 170, 178, 182], "q = (0, 1/2, 0)": [40, 40, 47, 47, 60, 60, 63, 63, 71, 71, 74, 74, 85, 85, 90, 90, 101, 101, 107, 107, 123, 123, 131, 131, 138, 138, 142, 142, 147, 147, 154, 154, 158, 158, 173, 173], "q = (1/2, 1/2, 0)": [40, 40, 51, 51, 58, 58, 66, 66, 72, 72, 78, 78, 86, 86, 93, 93, 97, 97, 115, 115, 118, 118, 124, 124, 137, 137, 141, 141, 150, 150, 156, 156, 158, 158, 171, 171], "q = (1/2, 1/2, 1/2)": [40, 40, 49, 49, 58, 58, 62, 62, 74, 74, 81, 81, 83, 83, 97, 97, 108, 108, 110, 110, 117, 117, 122, 122, 136, 136, 144, 144, 150, 150, 155, 155, 163, 163, 165, 165], "q = (0, 1/2, 1/2)": [41, 41, 48, 48, 58, 58, 62, 62, 66, 66, 78, 78, 84, 84, 88, 88, 100, 100, 118, 118, 123, 123, 130, 130, 134, 134, 141, 141, 145, 145, 156, 156, 164, 164, 166, 166]}, "dispersion_cm-1": {"(ζ, 0, 0)": {"ζ = 0": [0, 0, 0, 36, 41, 46, 51, 58, 59, 61, 66, 71, 78, 85, 95, 95, 101, 106, 115, 118, 119, 123, 124, 124, 130, 134, 136, 142, 145, 151, 151, 158, 160, 168, 168, 184], "ζ = 1/4*": [14, 23, 26, 41, 45, 46, 53, 56, 60, 63, 69, 73, 79, 87, 95, 95, 102, 106, 109, 115, 116, 121, 124, 127, 128, 129, 135, 142, 143, 148, 153, 158, 163, 169, 174, 183], "ζ = 1/2": [23, 31, 32, 40, 44, 55, 55, 56, 61, 66, 68, 79, 82, 94, 94, 96, 99, 104, 104, 110, 111, 116, 125, 125, 128, 130, 135, 141, 144, 144, 154, 158, 167, 170, 178, 182]}, "(0, ζ, 0)": {"ζ = 0": [0, 0, 0, 36, 41, 46, 51, 58, 59, 63, 71, 71, 73, 85, 95, 95, 103, 106, 106, 115, 120, 122, 124, 128, 130, 134, 137, 142, 145, 151, 151, 158, 160, 168, 168, 189], "ζ = 1/4*": [32, 37, 41, 45, 46, 61, 62, 64, 66, 72, 78, 83, 87, 88, 95, 100, 101, 104, 111, 114, 118, 122, 124, 131, 132, 132, 134, 137, 143, 145, 153, 154, 154, 158, 163, 187], "ζ = 1/2": [40, 40, 47, 47, 60, 60, 63, 63, 71, 71, 74, 74, 85, 85, 90, 90, 101, 101, 107, 107, 123, 123, 131, 131, 138, 138, 142, 142, 147, 147, 154, 154, 158, 158, 173, 173]}, "(0, 0, ζ)": {"ζ = 0": [0, 0, 0, 36, 41, 46, 51, 58, 59, 61, 68, 71, 73, 85, 95, 95, 101, 106, 107, 115, 118, 124, 124, 128, 130, 134, 136, 142, 145, 151, 151, 158, 160, 164, 168, 190], "ζ = 1/4*": [13, 14, 33, 36, 40, 43, 53, 57, 59, 65, 66, 71, 75, 81, 91, 93, 104, 106, 109, 113, 119, 122, 125, 127, 129, 132, 137, 140, 143, 149, 151, 159, 161, 166, 171, 189], "ζ = 1/2": [23, 24, 28, 32, 44, 55, 56, 57, 65, 65, 67, 68, 71, 77, 89, 92, 107, 110, 110, 110, 120, 122, 125, 126, 128, 131, 133, 139, 143, 149, 151, 158, 161, 168, 173, 188]}}, "density_of_states": {"bin_width_cm-1": 10, "percent_of_modes": [0, 0, 1, 3, 7, 7, 8, 7, 6, 6, 5, 8, 8, 9, 8, 8, 5, 3, 1]}, "mean_frequency_cm-1": 105, "mean_frequency_by_element_cm-1": {"Ag": 83, "La": 102, "Sn": 81, "Se": 121}, "debye_temperature_of_the_mean_frequency_K": 201, "widest_gap_cm-1": 0, "zero_point_energy_meV_per_atom": 19.5, "vibrational_free_energy_meV_per_atom": {"50 K": 18, "100 K": 11, "200 K": -18, "298 K": -59, "600 K": -229, "1000 K": -514}, "vibrational_entropy_J_per_K_mol_atoms": {"50 K": 7.9, "100 K": 19.6, "200 K": 35.1, "298 K": 44.7, "600 K": 61.9, "1000 K": 74.6}, "isochoric_heat_capacity_J_per_K_mol_atoms": {"50 K": 12.8, "100 K": 20.4, "200 K": 23.6, "298 K": 24.3, "600 K": 24.8, "1000 K": 24.9}, "isochoric_specific_heat_at_298_K_J_per_g_K": 0.242, "mean_on_site_force_constant_N_per_m": {"Ag": 54, "La": 97, "Sn": 55, "Se": 74}, "rms_displacement_along_one_axis_at_298_K_Å": {"Ag": 0.148, "La": 0.097, "Sn": 0.128, "Se": 0.108}, "rms_displacement_along_one_axis_at_0_K_Å": {"Ag": 0.05, "La": 0.038, "Sn": 0.046, "Se": 0.045}, "rms_displacement_by_axis_at_298_K_Å": {"Ag": {"a": 0.165, "b": 0.143, "c": 0.123}, "La": {"a": 0.102, "b": 0.083, "c": 0.102}, "Sn": {"a": 0.131, "b": 0.119, "c": 0.137}, "Se": {"a": 0.113, "b": 0.1, "c": 0.108}}}, "ground_state": {"method": "r²SCAN+rVV10", "program": "dft", "energy_above_hull_meV_per_atom": 82, "magnetic_order": "none"}, "notes_on_the_results": {"notes": ["The zone's boundary is listed only where a wave doubles the cell. The softest mode there has 56% of its kinetic energy on Ag, 28% on Se and 14% on Sn. Ag moves furthest.", "The spectrum has no gap wider than 6 cm⁻¹."]}, "run_times": {"this_property": ["r²SCAN+rVV10 single point (12 atoms, 96 k-points): 51 s on 4 vCPUs (Intel Xeon).", "r²SCAN+rVV10 single point, 96 runs: from 12 s (12 atoms, 96 k-points) to 2.2 min (24 atoms, 48 k-points) on 16 vCPUs, summing to 54 min.", "r²SCAN DFPT permittivity and Born charges with their ground state (12 atoms, 48 k-points, further k-points of its own for the field's response): 1.8 min on 16 vCPUs (Intel Xeon).", "phonopy, phonon spectrum and thermal properties from given force constants (12 atoms): 2 s on 4 vCPUs (AMD EPYC).", "phonopy, phonon density of states from given force constants (12 atoms): 1 s on 4 vCPUs (AMD EPYC).", "phonopy, phonon dispersion from given force constants (12 atoms): 2 s on 4 vCPUs (AMD EPYC).", "Together these used 15 vCPU-hours."]}}